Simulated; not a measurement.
{"material": "amorphous Ge₃₆Se₆₄", "family": "selector and phase-change alloys", "design": {"base": "Se", "second": "Ge", "second_percent": 36, "third": null, "third_percent": 0, "fourth": null, "fourth_percent": 0}, "nominal_atomic_percent": {"Ge": 36.0, "Se": 64.0}, "method": "One cell of this glass, which learned potentials quenched from the melt and DFT then relaxed. One cell's values scatter about the glass's. The melts were cooled under a load, which was chosen to bring six trial glasses near their measured densities. So fast a quench leaves more disorder than a real glass has, and the composition may really crystallise or unmix. VASP then calculated the cells in r²SCAN+rVV10 at one k-point, without spin. A cell counts as relaxed if no force is over 0.15 eV/Å. A learned potential proposes how the ions follow a strain or a field, and directions in which it slides are pinned. That can leave one cell's modulus a fifth too high. The moduli are Voigt's averages, an upper bound. Neighbours are counted within 0.4 Å of the sum of their covalent radii but not across four-membered rings, and their means are over the atoms. The mean bond length averages each kind of bond's median. The formation energy is from the elements' crystals and molecules, whose runs had their own cutoff and k-meshes, with no correction. The electrons' responses are plain r²SCAN's. The spectrum is of independent electrons on a finer mesh, with the empty bands raised by HSE06's shift. Tauc's line is fitted where α is 100,000 to 400,000 per cm. The index is at 1550 nm, from that spectrum alone. The index leaves out the defects' absorption, below the Tauc gap or under 0.25 eV in r²SCAN. A nearly gapless cell's index can be a fifth from the others'.", "check_against_measurements": {"summary": "Against measurements on chalcogenide films and glasses, this method's mean error, and its root-mean-square error in a change, were: density 3% low and 4% (32 cases, and 1 with no value); Young's modulus 14% low and 20% (32 cases); index 7% high and 11% (18 cases); dielectric constant κ 4% high and 24% (8 cases, and 2 with no value); Tauc gap 22% low and 29% (27 cases). Over amorphous materials of all sorts, they were 1% high and 2% for 50 bond lengths, and 1% high and 13% for 53 coordination numbers. Between like materials the Tauc gap did no better than predicting no change. There were too few cases to judge dielectric constant κ. No formation energy or thermal conductivity was compared.", "properties": {"density": {"bar": "met", "least_change_taken_as_resolved": "10%"}, "Young's modulus": {"bar": "missed, with an error in a change of 20%, against a bar of 13% and 44% for predicting no change", "least_change_taken_as_resolved": "22%"}, "refractive index": {"bar": "missed, with an error in a change of 11%, against a bar of 3.5% and 22% for predicting no change", "least_change_taken_as_resolved": "13%"}, "mean bond length": {"bar": "missed, with an error in a change of 2.7% among films, against a bar of 2% and 22% for predicting no change", "least_change_taken_as_resolved": "4%"}, "mean coordination number": {"bar": "missed, with an error in a change of 13% (15% among films), against a bar of 10% and 69% for predicting no change", "least_change_taken_as_resolved": "17%"}}, "failed": {"Tauc gap, between like materials": "an error in a change of 29%, against a bar of 9% and 24% for predicting no change"}}, "atoms_in_the_cell": {"Ge": 36, "Se": 64}, "density_g_per_cm3": 4.265, "youngs_modulus_gpa": 19.357, "mean_coordination": 2.74, "mean_bond_length_angstrom": 2.386, "formation_energy_ev_per_atom": -0.191, "static_dielectric_constant": 10.078, "refractive_index": 2.642, "tauc_gap_ev": 1.287, "bulk_modulus_gpa": 14.841, "shear_modulus_gpa": 7.546, "electronic_dielectric_constant": 6.851, "hse06_gap_between_levels_at_gamma_ev": 1.233, "failures": [], "structure_from_the_learned_potential": {"cubic_cell_side_angstrom": 14.251, "positions_angstrom": {"Ge": [[1.068, 12.514, 12.932], [0.575, 7.077, 3.034], [1.88, 8.062, 6.587], [11.843, 13.139, 11.909], [1.634, 8.895, 14.107], [9.496, 10.575, 12.236], [7.378, 13.859, 2.466], [8.775, 10.353, 1.662], [8.573, 5.778, 4.783], [3.073, 8.195, 10.011], [10.266, 8.312, 7.091], [7.006, 3.12, 6.596], [3.495, 0.569, 11.459], [10.608, 13.038, 3.108], [12.329, 1.293, 4.353], [10.628, 11.45, 8.889], [13.302, 12.248, 1.656], [7.328, 10.246, 9.459], [11.529, 4.834, 2.575], [1.848, 6.219, 12.756], [12.207, 1.638, 10.216], [5.802, 2.499, 9.393], [0.164, 6.33, 9.441], [10.728, 4.528, 11.573], [13.682, 1.008, 7.248], [5.095, 0.18, 14.012], [6.119, 8.441, 4.012], [13.292, 4.594, 0.06], [13.155, 6.374, 6.107], [4.675, 9.715, 7.055], [1.758, 14.014, 5.599], [4.789, 0.979, 4.454], [7.09, 4.456, 12.509], [2.545, 13.854, 2.069], [8.504, 6.121, 0.524], [8.48, 5.925, 9.605]], "Se": [[7.274, 9.926, 11.8], [3.499, 1.962, 9.575], [12.601, 4.535, 4.673], [12.122, 13.365, 9.505], [13.238, 11.401, 12.747], [7.646, 12.203, 0.772], [1.925, 12.434, 3.836], [6.265, 4.97, 0.401], [8.397, 12.131, 8.548], [3.911, 8.703, 3.186], [11.422, 1.035, 6.684], [6.666, 6.352, 11.242], [6.244, 6.177, 4.775], [5.097, 10.943, 9.032], [9.186, 0.554, 3.736], [11.68, 6.607, 7.981], [11.253, 13.411, 0.918], [9.514, 12.925, 12.137], [9.098, 4.67, 2.65], [12.712, 13.009, 4.178], [6.177, 2.885, 4.374], [10.982, 9.788, 10.535], [12.444, 1.083, 12.521], [10.34, 6.759, 11.081], [0.034, 7.761, 12.712], [8.098, 8.15, 8.285], [6.786, 1.342, 0.962], [13.745, 8.375, 5.013], [3.522, 7.471, 13.849], [12.287, 2.906, 1.387], [6.906, 2.334, 11.48], [0.841, 9.35, 2.007], [0.657, 14.107, 0.564], [2.633, 10.454, 6.279], [2.595, 10.728, 12.951], [3.465, 1.802, 13.476], [0.504, 13.126, 7.379], [9.88, 7.754, 4.781], [9.172, 4.101, 6.333], [0.837, 8.667, 8.891], [5.702, 4.46, 8.066], [11.439, 10.397, 6.912], [9.81, 10.865, 3.698], [13.054, 4.321, 11.981], [2.501, 5.633, 10.527], [6.604, 10.071, 5.655], [0.859, 5.441, 7.098], [5.905, 13.19, 4.189], [12.207, 6.506, 1.022], [2.876, 6.963, 4.33], [3.202, 1.748, 2.81], [7.303, 8.493, 1.927], [1.484, 13.67, 10.938], [5.379, 13.416, 11.851], [3.79, 0.51, 6.529], [7.097, 1.14, 7.883], [4.263, 12.652, 1.067], [0.518, 1.83, 5.238], [1.392, 4.537, 0.164], [14.162, 2.407, 9.113], [10.301, 9.57, 14.232], [10.323, 3.016, 9.753], [4.237, 7.479, 7.811], [9.337, 3.891, 13.424]]}}, "structure_relaxed_by_dft": {"cubic_cell_side_angstrom": 14.399, "positions_angstrom": {"Ge": [[1.018, 12.695, 13.025], [0.635, 7.207, 3.001], [1.694, 8.39, 6.709], [11.983, 13.397, 11.755], [1.599, 9.055, 14.276], [9.702, 10.62, 12.394], [7.505, 13.986, 2.487], [8.86, 10.466, 1.696], [8.511, 5.826, 4.759], [2.871, 8.28, 10.135], [10.28, 8.251, 7.158], [7.035, 3.142, 6.691], [3.59, 0.575, 11.616], [10.764, 13.14, 3.107], [12.607, 1.303, 4.351], [10.955, 11.399, 9.078], [13.54, 12.376, 1.793], [7.542, 10.28, 9.587], [11.646, 4.872, 2.616], [1.775, 6.316, 12.932], [12.423, 1.715, 10.17], [5.915, 2.542, 9.528], [14.364, 6.437, 9.456], [10.887, 4.628, 11.717], [13.949, 1.246, 7.333], [5.144, 0.111, 14.222], [6.102, 8.535, 4.029], [13.425, 4.679, 0.077], [13.23, 6.466, 6.025], [4.677, 9.746, 7.208], [1.818, 14.15, 5.684], [4.885, 0.897, 4.506], [7.224, 4.46, 12.636], [2.57, 13.921, 2.116], [8.643, 6.104, 0.506], [8.692, 5.967, 9.784]], "Se": [[7.472, 9.975, 11.94], [3.623, 2.013, 9.751], [12.712, 4.522, 4.686], [11.985, 13.763, 9.377], [13.367, 11.617, 12.589], [7.82, 12.368, 0.774], [1.969, 12.534, 3.937], [6.375, 4.962, 0.374], [8.632, 12.088, 8.677], [3.94, 8.987, 3.189], [11.708, 1.302, 6.68], [6.787, 6.351, 11.374], [6.17, 6.178, 4.549], [5.261, 10.783, 9.265], [9.343, 0.545, 3.689], [11.713, 6.499, 7.9], [11.489, 13.428, 0.924], [9.713, 12.979, 12.273], [9.213, 4.68, 2.678], [12.838, 13.113, 4.284], [6.305, 2.795, 4.449], [11.128, 9.658, 10.781], [12.616, 1.147, 12.512], [10.486, 6.875, 11.29], [14.358, 7.865, 12.994], [8.182, 8.101, 8.447], [6.831, 1.311, 1.002], [13.556, 8.395, 4.736], [3.473, 7.599, 14.009], [12.407, 2.969, 1.368], [7.095, 2.351, 11.572], [0.875, 9.543, 2.04], [0.694, 14.251, 0.587], [2.736, 10.828, 6.638], [2.521, 10.876, 13.055], [3.553, 1.77, 13.668], [0.5, 13.434, 7.497], [9.795, 7.798, 4.848], [9.147, 4.221, 6.386], [0.604, 8.823, 9.236], [5.74, 4.489, 8.176], [11.482, 10.242, 6.993], [9.842, 11.027, 3.751], [13.221, 4.45, 12.153], [2.331, 5.717, 10.689], [6.658, 9.977, 5.832], [0.77, 5.617, 7.072], [6.035, 13.272, 4.213], [12.326, 6.571, 1.091], [2.876, 7.247, 4.368], [3.311, 1.654, 2.839], [7.404, 8.606, 1.988], [1.552, 13.899, 11.074], [5.445, 13.539, 12.047], [3.878, 0.467, 6.586], [7.195, 1.181, 7.998], [4.288, 12.706, 1.101], [0.661, 1.855, 5.225], [1.385, 4.591, 0.168], [0.044, 2.644, 9.178], [10.377, 9.607, 0.058], [10.596, 3.218, 9.849], [3.958, 7.533, 7.816], [9.46, 3.923, 13.583]]}}, "run_times": ["melt and quench on a learned NEP in LAMMPS, and an anneal on PET-MAD-S 1.6, 6 runs (100 atoms): 1,339 to 1,362 s each on 4 vCPUs (AMD EPYC).", "r²SCAN+rVV10 relaxation in VASP, 6 runs (100 atoms): 632 to 1,674 s each on 16 vCPUs (AMD EPYC, Intel Xeon).", "r²SCAN response to a field in VASP, 4 runs (100 atoms): 1,299 to 1,549 s each on 16 vCPUs (AMD EPYC).", "r²SCAN+rVV10 force constants in VASP, 4 runs (100 atoms): 442 to 627 s each on 16 vCPUs (AMD EPYC, Intel Xeon).", "r²SCAN+rVV10 elastic constants in VASP, 6 runs (100 atoms): 721 to 1,380 s each on 16 vCPUs (AMD EPYC, Intel Xeon).", "HSE06 levels in VASP, 4 runs (100 atoms): 138 to 206 s each on 16 vCPUs (AMD EPYC).", "r²SCAN optical spectrum in VASP, 4 runs (100 atoms): 346 to 585 s each on 16 vCPUs (AMD EPYC, Intel Xeon)."]}